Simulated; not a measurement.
{"formula": "Mn2NbAl", "space_group": "P4/mmm", "property": "electric field gradients and quadrupole couplings", "method": {"name": "r²SCAN", "program": "dft", "known_error": "In our tests on 74 crystals, none a known magnet or with a U, 83 quadrupole couplings lay typically 10% from the measured ones, but small ones can be far off, and in four salts with nearly degenerate d orbitals Fe's Mössbauer splittings were mostly 1.6 to 3 times too large."}, "notes": ["The gradients are for atoms at rest. Vzz is the tensor's principal value of largest size. A coupling is the size of eQVzz/h, for the isotope's tabulated quadrupole moment Q (Stone, IAEA, INDC(NDS)-0833, 2021).", "The gradients are those of the magnetic state, whose order, uneven filling of the orbitals or slight distortion can give a site a gradient or an asymmetry that the structure's symmetry forbids. Where it makes a site's atoms differ, the largest is given. An NQR line leaves out the hyperfine field of that order, which would split it.", "The remaining notes are on the crystal's structure and ground state.", "r²SCAN can give a metal moments that are too large, or that the real one lacks, and can choose the wrong order.", "r²SCAN's large moments on Mn made several metals' volumes over 5% too large in our tests."], "caution": "Some of these results are doubtful; see the notes after them.", "structure": {"cell": {"a": 4.299, "c": 3.212}, "sites": [["Mn", "2e", 0, 0.5, 0.5], ["Nb", "1a", 0, 0, 0], ["Al", "1c", 0.5, 0.5, 0]], "relaxed_in": "r²SCAN", "starting_structure": "a calculated one from the Open Quantum Materials Database"}, "values": {"sites": {"Mn": {"Vzz_1e21_V_per_m2": -2.36, "asymmetry": 0.47, "isotope": "55Mn", "quadrupole_coupling_size_MHz": 18.8, "highest_NQR_line_MHz": 5.43}, "Nb": {"Vzz_1e21_V_per_m2": -1.98, "asymmetry": 0.0, "isotope": "93Nb", "quadrupole_coupling_size_MHz": 15.3, "highest_NQR_line_MHz": 2.55}, "Al": {"Vzz_1e21_V_per_m2": 1.65, "asymmetry": 0.0, "Vzz_axis": "along c", "isotope": "27Al", "quadrupole_coupling_size_MHz": 5.84, "highest_NQR_line_MHz": 1.75}}}, "ground_state": {"method": "r²SCAN", "program": "dft", "energy_above_hull_meV_per_atom": 58, "magnetic_order": "ferrimagnetic"}, "notes_on_the_results": {"notes": ["By Löwdin's projections, Al's p orbital along the axis of Vzz holds 0.81 electrons, and the two across it 0.97 each on average. These counts move charge from anions to cations, so they compare only between sites with like neighbours, and to about 0.03 electron. In our tests an imbalance of under 0.2 electron followed the gradient poorly.", "At Mn and Nb, a coarser mesh of k-points may change the gradient by up to a quarter, or by 0.04 × 10²¹ V/m² where it is small.", "The remaining notes are on the crystal's structure and ground state.", "The crystal lies 58 meV per atom above another structure of this formula, one from the Materials Project in space group Fm-3m."]}, "run_times": {"this_property": ["r²SCAN single point with electric field gradients, 2 runs (4 atoms, spin-polarised): 28 s (6,656 k-points) and 50 s (16,224 k-points) on 16 vCPUs (AMD EPYC).", "r²SCAN single point (4 atoms, 3,388 k-points, spin-polarised): 54 s on 4 vCPUs (AMD EPYC).", "Together these used 24 vCPU-minutes."]}}